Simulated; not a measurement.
{"formula": "SrGeOSe2", "space_group": "P2_12_12_1", "property": "refractive index and optical absorption", "method": {"name": "r²SCAN by independent particles, moved to HSE06's gap, without excitons, local fields, phonons or spin–orbit coupling", "program": "dft", "known_error": "In our tests on 54 crystals with direct gaps over 1.2 eV, it missed the refractive index measured below the gap by 3% on average, while Abbe numbers were about a quarter too high, and absorption near the edge was often only half the measured."}, "notes": ["The onsets share the error of HSE06's gap. In our tests on 150 semiconductors to which it gave 1 to 4 eV, HSE06 missed the measured gap by 0.3 eV on average, and was up to about 1 eV too narrow in ionic ones.", "The remaining notes are on the crystal's structure and ground state.", "The gap in r²SCAN is typically 20 to 30% too narrow, by our tests."], "structure": {"cell": {"a": 4.696, "b": 8.379, "c": 12.666}, "sites": [["Sr", "4a", 0.0819, 0.0668, 0.146], ["Ge", "4a", 0.2327, 0.3394, 0.567], ["O", "4a", 0.0208, 0.8198, 0.0385], ["Se", "4a", 0.0779, 0.2503, 0.7296], ["Se", "4a", 0.0794, 0.4129, 0.0322]], "relaxed_in": "r²SCAN", "starting_structure": "a calculated one from the Open Quantum Materials Database"}, "values": {"refractive_index_at_long_wavelengths": 2.16, "electronic_permittivity": 4.69, "refractive_index_at_589_nm": 2.26, "refractive_index_at_589_nm_by_polarisation": {"along a": 2.15, "along b": 2.35, "along c": 2.29}, "birefringence_at_long_wavelengths": 0.164, "birefringence_at_589_nm": 0.192, "abbe_number": 16, "onset_of_direct_absorption_at_1_per_μm_eV": 3.54, "onset_above_band_gap_eV": 0.1, "onset_of_direct_absorption_at_10_per_μm_eV": 4.07, "direct_absorption_at_589_nm_per_μm": 0, "efficiency_of_an_ideal_solar_cell_0.5_μm_thick_by_direct_absorption_percent": 1.1}, "ground_state": {"method": "r²SCAN", "program": "dft", "energy_above_hull_meV_per_atom": 0, "magnetic_order": "none"}, "notes_on_the_results": {"notes": ["Every transition is moved up by 0.53 eV, which makes the least direct gap 3.44 eV, as in HSE06. That is also its band gap.", "The transition across r²SCAN's least direct gap, at Γ, is allowed: its Kane energy 2|p|²/m is 2.13 eV, as a mean over polarisations (6.4 along a, 0.00 along b and 0.00 along c).", "Some polarisation reaches 1 per μm at 3.46 eV, and at 3.76 eV all of them do, a spread of 0.31 eV. By axis, it is first reached at 3.46 eV along a, 3.68 eV along b and 3.76 eV along c.", "Up to 10 eV, the mean ε₂, smoothed, has peaks of 5.1 at 4.7 eV and 7.8 at 6.5 eV."]}, "run_times": {"this_property": ["HSE06 single point with band energies (20 atoms, 30 k-points, bands at 3 k-points): 2.5 min on 32 vCPUs (AMD EPYC).", "r²SCAN single point with independent-particle optics, 2 runs (20 atoms, 36 k-points): 63 s (1 k-point for the optics, 60 empty bands) and 16 min (111 empty bands) on 4 vCPUs (AMD EPYC).", "Together these used 2.5 vCPU-hours."]}}